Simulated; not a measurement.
{"formula": "Sr2CaP2", "space_group": "Ibam", "property": "point defect", "of": {"defect": "interstitial Sr"}, "method": {"name": "DD-RSH-CAM supercell at one k-point, with the atoms held where r²SCAN+rVV10 left them after a search in PBEsol, and corrected for its size", "program": "VASP 6.6.1, with our DFT code for the band gap and the permittivities, and pydefect 0.10.1 for the correction"}, "notes": ["Charges from +2 to 0 were calculated, in a supercell of 50 atoms whose images lie 11.9 Å apart. There, at one mean-value k-point, away from Γ, VASP relaxed eight defect structures with PBEsol, and then, with r²SCAN+rVV10, the best at each charge that the defect held. A relaxation stops, often at its first step in the second functional, once it is predicted to gain under 4 meV more in the first or 8 meV in the second, and that gain is counted. One that runs out of steps may have up to 50 meV left. The size correction (after Kumagai and Oba) uses a static permittivity of 11 to 43 by axis.", "Each charge's spin was chosen at a k-point that splits degenerate levels, and in PBEsol unless another came close there, so a higher one may be the true one. Only its likeliest places were calculated, so a lower one may have been missed. Only the nearest neighbours are listed, so longer bonds may be left out.", "The remaining notes are on the crystal's structure and ground state.", "The gap in r²SCAN+rVV10 is typically 20 to 30% too narrow, by our tests."], "caution": "Some of these results are doubtful; see the notes after them.", "structure": {"cell": {"a": 7.665, "b": 11.888, "c": 6.544}, "sites": [["Sr", "8j", 0.1401, 0.3535, 0], ["Ca", "4a", 0, 0, 0.25], ["P", "8j", 0.2471, 0.1105, 0]], "relaxed_in": "r²SCAN+rVV10", "starting_structure": "a calculated one from the Alexandria database"}, "values": {"host_band_gap_eV": 2.24, "stable_charges": null, "transition_levels": [{"charges": "+2/0", "above_valence_band_eV": null, "below_conduction_band_eV": null}]}, "ground_state": {"method": "r²SCAN+rVV10", "program": "our DFT code", "energy_above_hull_meV_per_atom": 49, "magnetic_order": "none"}, "notes_on_the_results": {"notes": ["VASP then ran DD-RSH-CAM on two of the defect's structures and on the perfect cell, with the atoms held. Those are the states that were stable in r²SCAN or might become so, and the hybrid hasn't tested any other charge. The valence-band top is the perfect cell's highest level, moved by r²SCAN's step from its k-point to the true top, and the gap of 2.2 eV is DD-RSH-CAM's by our DFT code. DD-RSH-CAM's share of exact exchange falls from 100% at short range to 15% at long range, which is the inverse of the crystal's electronic permittivity, and is half way between at 0.4 Å.", "As the Fermi level rises through the gap, the defect's charge seems to go from +2 to 0. (+2/0) isn't settled: at a charge of +1, the search for a trapped electron found only one that has at most a quarter of its orbital on any one atom, and whose depth this method can't give. Such a carrier can still be a small polaron that one atom shares with its neighbours. By r²SCAN or r²SCAN+rVV10, with the self-interaction taken out, most that we examined had over two thirds of their orbital on seven atoms. Whatever that state's energy, the charges +2 and 0 cross 1.87 eV above the valence-band top and 0.36 eV below the conduction-band bottom. The charge of 0 may not be stable at all, since the state at a charge of +1 may lie lower. No negative state was found to be stable in the gap.", "Counting from the valence-band top, the study from r²SCAN+rVV10's energies, in HSE06's gap of 2.0 eV, has (+2/0) unsettled at 1.61 eV.", "At a charge of +2, it has 4 P at 2.88 to 2.98 Å, 2 Sr at 3.01 Å and 1 Ca at 3.33 Å, and 2 Sr atoms have moved 0.8 Å away from it. At a charge of 0, with two unpaired electrons and 63% of the atoms' spin on three Sr and three Ca, it has 4 P at 2.95 to 3.07 Å, 4 Sr at 3.02 to 3.56 Å and 1 Ca at 3.11 Å.", "No run was made at a negative charge, since the search stops where PBEsol shows no level of the defect's own for more electrons, so such a state isn't ruled out."], "on_the_method": {"known_error": "This sort of defect wasn't checked systematically, but donors' levels deeper than 0.1 eV were 0.4 eV from measured ones on average, and anion vacancies' 0.2 eV."}}, "run_times": {"this_property": ["Our DFT code, r²SCAN DFPT permittivity and Born charges with their ground state (10 atoms, 48 k-points, further k-points of its own for the field's response): 29 s on 16 vCPUs (Intel Xeon).", "Our DFT code, RPA@r²SCAN dielectric matrix at one q-point with its ground state (10 atoms, 3 k-points, 1,244 empty bands, 150 eV screening cutoff): 57 s on 16 vCPUs (Intel Xeon).", "Our DFT code, DD-RSH-CAM single point (10 atoms, 32 k-points): 50 s on 16 vCPUs (Intel Xeon).", "Our DFT code, DD-RSH-CAM's screened stand-in single point with band energies (10 atoms, 32 k-points, bands at 1 k-point): 59 s on 16 vCPUs (AMD EPYC).", "Our DFT code, r²SCAN single point, 2 runs (10 atoms): 6 s (32 k-points) and 10 s (144 k-points) on 4 vCPUs (AMD EPYC).", "Our DFT code, r²SCAN single point with band energies, 3 runs (10 atoms): from 7 s (32 k-points, bands at 4 k-points) to 14 s (32 k-points, bands at 63 k-points) on 4 vCPUs, summing to 33 s.", "Our DFT code, HSE06 single point with band energies (10 atoms, 32 k-points, bands at 1 k-point): 48 s on 16 vCPUs (Intel Xeon).", "Our DFT code, r²SCAN DFPT Γ-point phonons, permittivity and Born charges with their ground state (10 atoms, 48 k-points, further k-points of its own for the field's response): 56 s on 16 vCPUs (AMD EPYC).", "Our DFT code, r²SCAN DFPT Γ-point phonons with their ground state (10 atoms, 240 k-points): 97 s on 16 vCPUs (Intel Xeon).", "pydefect, finite-size charge corrections, 11 runs: 2 to 3 s each on 4 vCPUs, summing to 26 s.", "Its runs, timed or not, include those on the perfect crystal, and the semilocal search for the defect's structures."]}}